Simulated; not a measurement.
{"formula": "TlCuVCl5", "space_group": "C2/c", "property": "magnetic ground state among collinear orders", "method": {"name": "r²SCAN+U+rVV10 (U = 1 eV on V)", "program": "dft", "known_error": "On oxides and halides with a U in our tests, it told rightly whether a magnet has a net moment or is an antiferromagnet in 158 of 184, missed measured ordered moments by 0.3 μB on average, and gave an order to 10 of 11 that really have none. Its competing phases and elements may have used any of our builds. Put on one zero, their energies agreed within 0.13 meV per atom in nine of ten, but about one magnetic run in fifty ended in another state."}, "notes": ["The moments are spins alone, and a site's is that within a sphere whose radius is about 0.4 of its atom's shortest bond.", "The values with spin–orbit coupling rest on a further run, with no atom moved and the spins started along c. All the others leave it out.", "r²SCAN binds monovalent Cu in halides too weakly against divalent Cu and the metal, by 0.3 to 0.5 eV for each Cu atom in our tests against measurement. So it makes the real CuCl, CuBr and CuI unstable, and halides with less Cu too stable.", "In our tests on five chlorides and bromides, the gap in r²SCAN with a U was up to 1.5 eV too narrow."], "caution": "Some of these results are doubtful; see the notes after them.", "structure": {"cell": {"a": 8.07, "b": 11.048, "c": 9.056, "beta": 109.63}, "sites": [["Tl", "4e", 0, 0.3513, 0.25], ["Cu", "4e", 0, 0.6809, 0.25], ["V", "4a", 0, 0, 0], ["Cl", "4e", 0, 0.0741, 0.25], ["Cl", "8f", 0.1046, 0.1959, 0.598], ["Cl", "8f", 0.2026, 0.4269, 0.9485]], "relaxed_in": "r²SCAN+U+rVV10 (U = 1 eV on V)", "starting_structure": "a calculated one from the Alexandria database"}, "values": {"magnetic_order": "ferromagnetic", "kind_of_order_is_decided_in_this_method": true, "net_moment_μB_per_formula_unit": 2.0, "magnetisation_T": 0.12, "site_moments_μB": {"Cu": -0.12, "V": 1.88}, "with_spin_orbit": {"sizes_of_spin_moments_μB": {"V": 1.89}, "net_spin_moment_μB_per_formula_unit": 2.0}, "without_it_on_the_same_k_points": {"sizes_of_spin_moments_μB": {"V": 1.88}, "net_spin_moment_μB_per_formula_unit": 2.0}, "list_of_orders": [{"order": "parallel spins", "energy_meV_per_magnetic_atom": 0}, {"order": "spins opposed in all of the V–V pairs at 4.53 Å and all at 6.84 Å", "energy_meV_per_magnetic_atom": 1.8}, {"order": "spins opposed in half of the V–V pairs at 4.53 Å and none at 6.84 Å", "energy_meV_per_magnetic_atom": 2.3}, {"order": "spins opposed in none of the V–V pairs at 4.53 Å and half at 6.84 Å", "energy_meV_per_magnetic_atom": 3.2}]}, "ground_state": {"method": "r²SCAN+U+rVV10", "program": "dft", "energy_above_hull_meV_per_atom": 31}, "notes_on_the_results": {"notes": ["By their coarse meshes of k-points, the list's energies can be several meV off.", "The pairs that Cl bridges at over 140° are V–Cl–V at 4.53 Å (140°).", "This is the lowest state found from nine collinear starts. The list's distances and energies, per V, are from rougher runs with fewer k-points, on the structure relaxed from parallel spins. With the two compared states relaxed and with the full k-points, the best other state lies 1.5 meV per V higher. The list leaves out further states, from +3.7 up.", "The electrons with a U may settle in several states, and this is the lowest that a search found in this cell."]}}